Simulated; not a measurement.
{"formula": "C10H10Cl4MnN2", "space_group": "C2/c", "property": "altermagnetism and spin splitting", "method": {"name": "r²SCAN+rVV10", "program": "dft", "known_error": "Its classing of a given order agreed with a second analysis for all 137 antiferromagnets in our tests, so it is as sure as the calculated order and structure."}, "notes": ["These values belong to the calculated collinear order, which may well not be the real one, and another order would have others.", "The remaining notes are on the crystal's structure and ground state.", "Without a U, the gap in r²SCAN+rVV10 of a compound with moments on an open d shell can be several times too narrow.", "r²SCAN+rVV10 can choose the wrong magnetic order, or give one to a crystal that really has none."], "caution": "The crystal's structure or ground state is in some doubt; see the notes after the results.", "structure": {"cell": {"a": 15.368, "b": 12.605, "c": 6.797, "beta": 114.12}, "sites": [["N", "8f", 0.2316, 0.0842, 0.1419], ["H", "8f", 0.0501, 0.2485, 0.9069], ["H", "8f", 0.0754, 0.0899, 0.3258], ["H", "8f", 0.2165, 0.2437, 0.1862], ["H", "8f", 0.1994, 0.4132, 0.7415], ["H", "8f", 0.2422, 0.0769, 0.6005], ["Mn", "4e", 0, 0.419, 0.25], ["C", "8f", 0.0487, 0.0801, 0.835], ["C", "8f", 0.0891, 0.1747, 0.9395], ["C", "8f", 0.1028, 0.0132, 0.3958], ["C", "8f", 0.1812, 0.1744, 0.0949], ["C", "8f", 0.1952, 0.0088, 0.5488], ["Cl", "8f", 0.0998, 0.4394, 0.0233], ["Cl", "8f", 0.1115, 0.2831, 0.4825]], "relaxed_in": "r²SCAN+rVV10", "starting_structure": "a measured one from the Crystallography Open Database"}, "values": {"is_altermagnet": false, "largest_spin_moment_within_a_sphere_μB": 4.42}, "ground_state": {"method": "r²SCAN+rVV10", "program": "dft", "energy_above_hull_meV_per_atom": 181, "magnetic_order": "antiferromagnetic", "kind_of_order_is_decided_in_this_method": false}, "notes_on_the_results": {"notes": ["In the calculated order, spins are opposed in all of the Mn–Mn pairs at 3.97 Å. The real crystal's pattern can be another.", "It isn't an altermagnet, since an inversion takes one spin's atoms to the other's, which makes the two spins' bands the same at every k-point. None of the orders that were searched is one.", "The remaining notes are on the crystal's structure and ground state.", "The magnetic order is undecided, since the lowest states are too close to rank with confidence.", "The gap depends on the order: in r²SCAN+rVV10 and on the same k-points, another state, with a net moment of 5.0 μB per formula unit, has a gap that is 0.06 eV narrower."]}}